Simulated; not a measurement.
{"formula": "Ce2Ga2IBr", "space_group": "P3m1", "property": "relaxed structure and formation energy", "method": {"name": "r²SCAN+rVV10", "program": "dft", "known_error": "On layered crystals in our tests, it missed measured formation enthalpies by 0.08 eV per atom and volumes by 1.9% on average. Its competing phases and elements may have used any of our builds. Put on one zero, their energies agreed within 0.13 meV per atom in nine of ten, but about one magnetic run in fifty ended in another state."}, "notes": ["A learned potential took the relaxation's first steps, and DFT finished it. No distortion of lower symmetry was looked for, except any that an order of spins or orbitals brings, so the crystal may be unstable against one.", "The hull is built from a list of measured and predicted phases of these elements, in the same method. Most of those were relaxed by a learned potential and then loosely by DFT, which in a few left the potential's cell as it was.", "A label such as Ce1 counts that element's sites, in the structure's order.", "Our list of phases has no other structure of this formula, so none was compared.", "r²SCAN leaves the 4f electron of trivalent Ce at the Fermi level, which can make an insulator a metal. A partly filled 4f shell has several states in r²SCAN, and a calculation can end in one that is up to 0.1 eV per atom above the lowest.", "Without a U, r²SCAN+rVV10 can turn an insulating oxide or halide with moments into a metal.", "r²SCAN+rVV10 can give a metal moments that are too large, or that the real one lacks, and can choose the wrong order.", "The moment on Ce is the spin alone, without the orbital moment, which opposes the spin and is usually larger."], "caution": "Some of these results are doubtful; see the notes after them.", "structure": {"cell": {"a": 4.269, "c": 11.364}, "sites": [["Ce", "1a", 0, 0, 0], ["Ce", "1a", 0, 0, 0.3734], ["Ga", "1b", "1/3", "2/3", 0.1596], ["Ga", "1c", "2/3", "1/3", 0.2155], ["I", "1b", "1/3", "2/3", 0.5589], ["Br", "1c", "2/3", "1/3", 0.8417]], "relaxed_in": "r²SCAN+rVV10", "before_relaxation": {"source": "a calculated one from the Open Quantum Materials Database", "space_group": "P3m1", "cell": {"a": 4.328, "c": 12.075}, "sites": [["Ce", "1a", 0, 0, 0], ["Ce", "1a", 0, 0, 0.3559], ["Ga", "1b", "1/3", "2/3", 0.1543], ["Ga", "1c", "2/3", "1/3", 0.2036], ["I", "1b", "1/3", "2/3", 0.5307], ["Br", "1c", "2/3", "1/3", 0.8472]]}}, "values": {"formation_energy_eV_per_atom": -1.307, "energy_above_hull_meV_per_atom": 3, "cohesive_energy_eV_per_atom": 4.26, "band_gap_eV": 0.0, "states_at_fermi_level_per_eV_per_atom": 0.09, "unenhanced_sommerfeld_coefficient_mJ_per_K2_per_mol_of_atoms": 0.22, "density_g_per_cm3": 5.8, "volume_Å3_per_atom": 29.89, "magnetic_order": "ferrimagnetic", "kind_of_order_is_decided_in_this_method": false, "net_moment_μB_per_formula_unit": 1.02, "dimensions_of_bonding": 2, "is_polar": true, "nearest_neighbours_Å": {"Ga–Ga": 2.54, "Ce–Br": 3.05, "Ce–Ga": 3.05, "Ce–I": 3.24}, "neighbours": {"Ce1": "3 Br at 3.05 Å and 3 Ga at 3.06 Å", "Ce2": "6 Ga (3 at 3.05 and 3 at 3.46 Å) and 3 I at 3.24 Å", "Ga1": "3 Ga at 2.54 Å and 6 Ce (3 at 3.06 and 3 at 3.46 Å)", "Ga2": "3 Ga at 2.54 Å and 3 Ce at 3.05 Å", "I": "3 Ce at 3.24 Å [ICe₃ trigonal pyramid]", "Br": "3 Ce at 3.05 Å [BrCe₃ trigonal pyramid]"}, "lowest_mixture_of_other_formulas": [{"formula": "CeGaBr", "space_group": "P-3m1", "share_of_atoms": 0.5, "formation_energy_eV_per_atom": -1.413, "structure_is_from": "OQMD"}, {"formula": "CeGaI", "space_group": "P-3m1", "share_of_atoms": 0.5, "formation_energy_eV_per_atom": -1.208, "structure_is_by_analogy": true}], "energy_above_that_mixture_meV_per_atom": 3}, "notes_on_the_results": {"notes": ["The states at the Fermi level are averaged over about 0.1 eV. Its bands overlap so little that this average may be what gives it most of them, so they and the Sommerfeld coefficient are only rough.", "Through its 3 Br, Ce1 shares corners with 6 Ce (Ce–Br–Ce 89°). Through its 3 I, Ce2 shares corners with 6 Ce (Ce–I–Ce 82°). That count leaves out Ga.", "The strongest bonds, judged by their lengths, form layers, and the shortest contact between those is I–Br at 4.05 Å.", "The formation energy is relative to fcc Ce, α-Ga, solid I₂ and solid Br₂.", "The magnetic order is undecided, since the states that were compared may fill their orbitals differently.", "It has no gap, as the valence and conduction bands overlap, by at least 0.06 eV.", "A further run with spin–orbit coupling didn't finish.", "The calculation leaves out spin–orbit coupling, which would change its few states at the Fermi level."]}, "run_times": {"relaxation_and_ground_state": ["The learned potential PET-MAD, first guess at the structure, which DFT may not use (6 atoms): 13 s on 4 vCPUs (AMD EPYC).", "r²SCAN+rVV10 single point, 4 runs (6 atoms, spin-polarised): from 2.9 min (72 k-points) to 5.0 min (192 k-points, light settings) on 4 vCPUs (Intel Xeon), summing to 16 min.", "r²SCAN+rVV10 single point, 11 runs (spin-polarised): from 56 s (12 atoms, 128 k-points, light settings) to 31 min (24 atoms, 48 k-points, light settings) on 16 vCPUs (Intel Xeon), summing to 99 min.", "r²SCAN+rVV10 relaxation, 4 runs (spin-polarised): from 4.6 min (6 atoms, 576 k-points, 7 steps) to 15 min (12 atoms, 64 k-points, 7 steps) on 16 vCPUs (Intel Xeon), summing to 37 min.", "r²SCAN+rVV10 relaxation, 5 runs (spin-polarised): from 16 min (12 atoms, 135 k-points, 7 steps) to 2.8 h (24 atoms, 144 k-points, 4 steps) on 32 vCPUs (Intel Xeon), summing to 5.2 h.", "r²SCAN+rVV10 single point (6 atoms, 192 k-points, light settings): 16 s on 4 vCPUs (Intel Xeon).", "r²SCAN+rVV10 relaxation, with its SCF unconverged, 4 runs (spin-polarised): from 8.2 min (12 atoms, 135 k-points) to 63 min (24 atoms, 144 k-points) on 16 vCPUs (Intel Xeon), summing to 1.9 h.", "r²SCAN+rVV10 single point with band energies, with its SCF unconverged, 7 runs (24 atoms, 144 k-points, spin-polarised): from 28 min (bands at 115 k-points) to 1.7 h (bands at 11 k-points) on 16 vCPUs, summing to 6.0 h.", "r²SCAN+rVV10 single point with band energies, 5 runs (24 atoms, 144 k-points, spin-polarised): from 37 min to 84 min (both of those: bands at 11 k-points) on 32 vCPUs (Intel Xeon), summing to 5.1 h.", "r²SCAN+rVV10 single point with density of states (24 atoms, 36 k-points, 288-point k-mesh for the density of states, spin-polarised): 41 min on 16 vCPUs (Intel Xeon).", "r²SCAN+rVV10+SOC single point with density of states, with its SCF unconverged (24 atoms, 36 k-points, 288-point k-mesh for the density of states): 2.6 h on 16 vCPUs (Intel Xeon).", "r²SCAN+rVV10+SOC single point with density of states (24 atoms, 36 k-points, 288-point k-mesh for the density of states): 3.6 h on 32 vCPUs (Intel Xeon).", "r²SCAN+rVV10+SOC single point with band energies, with its SCF unconverged (24 atoms, 36 k-points, bands at 12 k-points): 64 min on 16 vCPUs (AMD EPYC).", "r²SCAN+rVV10+SOC single point with band energies, unfinished (24 atoms, 36 k-points, bands at 12 k-points): 5.0 h on 16 vCPUs (Intel Xeon).", "Together these used 754 vCPU-hours."]}}